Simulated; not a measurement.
{"formula": "La3Ag2Ga", "space_group": "P4/mmm", "property": "a calculation that gave no result", "of": {"calculation": "magnetocrystalline anisotropy", "settings": {"functional": "r2SCAN", "self-consistent": false}}, "method": {"name": "magnetocrystalline anisotropy, for the crystal as relaxed in r²SCAN", "program": "dft"}, "caution": "The crystal's structure or ground state is in some doubt; see the notes after the results.", "structure": {"cell": {"a": 3.793, "c": 11.445}, "sites": [["La", "1a", 0, 0, 0], ["La", "2g", 0, 0, 0.3391], ["Ag", "2h", 0.5, 0.5, 0.1659], ["Ga", "1d", 0.5, 0.5, 0.5]], "relaxed_in": "r²SCAN", "starting_structure": "a calculated one from the Alexandria database"}, "ground_state": {"method": "r²SCAN", "program": "dft", "energy_above_hull_meV_per_atom": 20, "magnetic_order": "ferromagnetic", "kind_of_order_is_decided_in_this_method": false}, "notes_on_the_results": {"notes": ["The anisotropy is not settled, since the spins' response to spin–orbit coupling could not be solved.", "The remaining notes are on the crystal's structure and ground state.", "The magnetic order is undecided, since the lowest states are too close to rank with confidence. DFT often gives a metal weak moments that the real one lacks, so this one's may not be real."]}, "run_times": {"this_calculation": ["r²SCAN single point with force-theorem magnetic anisotropy, stopped by an error (6 atoms, 288 k-points, spin-polarised): 26 s on 16 vCPUs (AMD EPYC)."]}}